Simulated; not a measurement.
{"formula": "KIF2", "space_group": "R-3m", "property": "band gap", "method": {"name": "HSE06, without phonons or spin–orbit coupling, but for the values that name the coupling", "program": "dft", "known_error": "In our tests on 150 semiconductors to which it gave 1 to 4 eV, HSE06 missed the measured gap by 0.3 eV on average, and was up to about 1 eV too narrow in ionic ones."}, "notes": ["The change that spin–orbit coupling makes to the gap is from HSE06 made self-consistent with it.", "In our tests on 16 gaps under 4 eV, HSE06 with the coupling was 0.2 eV narrower than measured on average, and it can be 1 eV narrower in an ionic crystal.", "Coordinates of k are in the reciprocal axes of the conventional cell."], "structure": {"cell": {"a": 4.422, "c": 18.286}, "sites": [["K", "3a", 0, 0, 0], ["I", "3b", 0, 0, 0.5], ["F", "6c", 0, 0, 0.3844]], "relaxed_in": "r²SCAN", "starting_structure": "a calculated one from the Open Quantum Materials Database"}, "values": {"band_gap_eV": 3.07, "gap_type": "indirect", "valence_top_at": "Γ", "conduction_bottom_at": "zone-boundary point k = (0, 0, 1.5)", "least_direct_gap_eV": 3.11, "least_direct_gap_at": "zone-boundary point k = (0, 0, 1.5)", "band_gap_with_spin_orbit_eV": 2.76, "least_direct_gap_with_spin_orbit_eV": 2.81}, "ground_state": {"method": "r²SCAN", "program": "dft", "energy_above_hull_meV_per_atom": 24, "band_gap_eV": 2.13, "band_gap_with_spin_orbit_eV": 1.85, "magnetic_order": "none"}, "run_times": {"this_property": ["HSE06 single point with band energies, 2 runs (4 atoms): 5 s (49 k-points, bands at 1 k-point) and 11 s (108 k-points, bands at 2 k-points) on 16 vCPUs (Intel Xeon).", "HSE06+SOC single point with band energies (4 atoms, 49 k-points, bands at 1 k-point): 31 s on 16 vCPUs (Intel Xeon).", "Together these used 13 vCPU-minutes."]}}